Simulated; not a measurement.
{"formula": "C24H20N6O2", "space_group": "P-1", "property": "refractive index and optical absorption", "method": {"name": "r²SCAN+rVV10 by independent particles, moved to HSE06's gap, without excitons, local fields, phonons or spin–orbit coupling", "program": "dft", "known_error": "In our tests on three crystals of molecules or rare-gas atoms the refractive index was 6 to 9% too high, partly because their relaxed cells are denser than the measured ones."}, "notes": ["Local fields, which are strong in a molecule or a molecular ion, would lower the index most along its bonds, and can halve the birefringence, though they hardly changed a carbonate's.", "The onsets rest on HSE06's gap, which is too narrow in such crystals, and leave out excitons, which lower a real edge and so take back much of that error, or reverse it. In our two tests, that gap lay 0.3 and 0.4 eV above the measured edge of absorption.", "Coordinates of k are in the reciprocal axes of the conventional cell."], "caution": "The crystal's structure or ground state is in some doubt; see the notes after the results.", "values": {"refractive_index_at_long_wavelengths": 1.85, "electronic_permittivity": 3.43, "refractive_index_at_589_nm": 1.92, "refractive_index_at_589_nm_by_polarisation": {"at 20° from a": 1.67, "at 53° from b": 1.89, "at 29° from c": 2.16}, "birefringence_at_long_wavelengths": 0.432, "birefringence_at_589_nm": 0.494, "abbe_number": 16, "onset_of_direct_absorption_at_1_per_μm_eV": 2.78, "onset_above_band_gap_eV": 0.04, "onset_of_direct_absorption_at_10_per_μm_eV": 4.41, "direct_absorption_at_589_nm_per_μm": 0, "efficiency_of_an_ideal_solar_cell_0.5_μm_thick_by_direct_absorption_percent": 3.4}, "structure": {"cell": {"a": 7.023, "b": 8.891, "c": 9.116, "alpha": 116.9, "beta": 90.93, "gamma": 109.73}, "sites": [["C", "2i", 0.0351, 0.0684, 0.3885], ["C", "2i", 0.1567, 0.968, 0.5641], ["C", "2i", 0.1556, 0.5376, 0.6998], ["C", "2i", 0.1908, 0.0382, 0.4531], ["C", "2i", 0.1784, 0.4641, 0.8014], ["C", "2i", 0.2466, 0.5787, 0.975], ["C", "2i", 0.2503, 0.3272, 0.0315], ["C", "2i", 0.2523, 0.824, 0.9254], ["C", "2i", 0.2826, 0.5104, 0.0887], ["C", "2i", 0.2824, 0.7632, 0.0359], ["C", "2i", 0.3526, 0.6246, 0.2623], ["C", "2i", 0.3596, 0.3884, 0.2948], ["H", "2i", 0.0609, 0.1192, 0.2995], ["H", "2i", 0.1074, 0.4504, 0.5646], ["H", "2i", 0.1452, 0.319, 0.742], ["H", "2i", 0.1929, 0.2259, 0.8995], ["H", "2i", 0.2545, 0.8483, 0.6645], ["H", "2i", 0.2786, 0.9672, 0.9727], ["H", "2i", 0.3414, 0.0705, 0.4199], ["H", "2i", 0.3377, 0.8619, 0.1679], ["H", "2i", 0.3797, 0.7688, 0.322], ["H", "2i", 0.3977, 0.3415, 0.3783], ["O", "2i", 0.3118, 0.939, 0.6236], ["N", "2i", 0.1921, 0.7146, 0.759], ["N", "2i", 0.2879, 0.2654, 0.1327], ["N", "2i", 0.3911, 0.565, 0.365]], "relaxed_in": "r²SCAN+rVV10", "starting_structure": "a measured one from the Crystallography Open Database"}, "ground_state": {"method": "r²SCAN+rVV10", "program": "dft", "energy_above_hull_meV_per_atom": 230, "magnetic_order": "none"}, "notes_on_the_results": {"notes": ["Every transition is moved up by 0.86 eV, which makes the least direct gap 2.75 eV, as in HSE06. That is also its band gap, to within 0.02 eV.", "The transition across r²SCAN+rVV10's least direct gap, at the zone-boundary point k = (0.5, −0.5, 0), is weak: its Kane energy 2|p|²/m is 0.04 eV, as a mean over polarisations. The first transition at that point whose mean Kane energy is 1 eV or more lies 1.96 eV higher.", "Some polarisation reaches 1 per μm at 2.75 eV, and each has done so by 3.30 eV. But they don't all reach it at once until 4.32 eV.", "Up to 10 eV, the mean ε₂, smoothed by 0.1 eV, has 6 peaks, of which the lowest in energy and the most prominent are 8.2 at 4.8 eV, 3.6 at 5.7 eV, 3.5 at 6.6 eV and 3.0 at 7.2 eV.", "Sunlight (AM1.5G) offers 3.6 mA/cm² above the band gap of 2.74 eV, of which a film 500 nm thick on a mirror, with no reflection at its front, absorbs 1.5. With only the radiative loss of a perfect absorber with that gap, a film's efficiency would be 3.4%.", "The remaining notes are on the crystal's structure and ground state.", "Its volume ends 8% smaller than in the measured structure from which it began. The calculation leaves out thermal and zero-point expansion.", "In our tests on crystals of molecules, so narrow a gap in r²SCAN+rVV10 was typically 25 to 40% narrower than HSE06's, which may itself be too narrow."]}, "run_times": {"this_property": ["HSE06 single point with band energies (52 atoms, 24 k-points, bands at 4 k-points): 29 s on 32 vCPUs (AMD EPYC).", "r²SCAN+rVV10 single point with independent-particle optics (52 atoms, 36 k-points, 198 bands, k·p interpolation between the k-points): 37 s on 16 vCPUs (AMD EPYC).", "r²SCAN+rVV10 single point with independent-particle optics (52 atoms, 36 k-points, 1 k-point for the optics, 66 empty bands): 22 s on 16 vCPUs (AMD EPYC).", "Together these used 31 vCPU-minutes."]}}